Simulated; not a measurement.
{"formula": "Zn5Se4S", "space_group": "P3m1", "property": "Pockels effect", "method": {"name": "r²SCAN perturbation theory for χ⁽²⁾, the Raman tensors, the Born charges and the vibrations at Γ, in a clamped cell at 0 K and at low optical frequency", "program": "The DFT code, with our own scripts for combining those by Veithen, Gonze and Ghosez's formula", "known_error": "In our tests on ten bulk crystals with gaps over 1.5 eV in r²SCAN, a main entry was typically 16% from the measured one and 0.6 to 1.3 times it, but three or four times off against films of AlN and GaN, and other entries were rougher."}, "notes": ["r is in Voigt's notation, with x along a and z along c. Symmetry gives the entries that aren't listed, and all change sign in the inverted crystal.", "Each largest value is over all polarisations of the light and directions of the field. The field's sense, which isn't given, is the one that makes r positive, and its parts' signs follow that.", "A field E changes the refractive index n by −n³rE/2.", "The remaining notes are on the crystal's structure and ground state.", "The gap in r²SCAN is typically 20 to 30% too narrow, by our tests."], "structure": {"cell": {"a": 3.962, "c": 32.532}, "sites": [["Zn", "1a", 0, 0, 0], ["Zn", "1a", 0, 0, 0.1954], ["Zn", "1a", 0, 0, 0.3905], ["Zn", "1a", 0, 0, 0.5936], ["Zn", "1a", 0, 0, 0.7967], ["Zn", "1b", "1/3", "2/3", 0.0934], ["Zn", "1b", "1/3", "2/3", 0.2888], ["Zn", "1b", "1/3", "2/3", 0.4921], ["Zn", "1b", "1/3", "2/3", 0.6952], ["Zn", "1b", "1/3", "2/3", 0.8982], ["Se", "1a", 0, 0, 0.1197], ["Se", "1a", 0, 0, 0.3151], ["Se", "1a", 0, 0, 0.5182], ["Se", "1a", 0, 0, 0.7213], ["Se", "1a", 0, 0, 0.9243], ["Se", "1b", "1/3", "2/3", 0.4166], ["Se", "1b", "1/3", "2/3", 0.6197], ["Se", "1b", "1/3", "2/3", 0.8228], ["S", "1b", "1/3", "2/3", 0.0215], ["S", "1b", "1/3", "2/3", 0.2169]], "relaxed_in": "r²SCAN", "starting_structure": "a calculated one from the Alexandria database"}, "values": {"largest_r_pm_per_V": 2.46, "largest_n3r_pm_per_V": 37.8, "largest_n3r_over_the_permittivity_along_the_field_pm_per_V": 3.99, "of_the_largest_r": {"light_polarised": "along c", "field": "along c", "electrons_part_pm_per_V": 2.26, "ions_part_pm_per_V": 0.2, "clamped_permittivity_along_the_field": 9.48, "vibrations_that_give_most": [{"frequency_cm-1": 206, "part_pm_per_V": 0.14, "kinetic_energy": "50% on Se and 49% on Zn"}, {"frequency_cm-1": 319, "part_pm_per_V": 0.04, "kinetic_energy": "78% on S and 20% on Zn"}]}, "r_pm_per_V": {"r33": 2.46, "r13": -1.13, "r51": -1.08, "r22": 0.03}, "electrons_parts_pm_per_V": {"r33": 2.26, "r13": -0.87, "r51": -0.86, "r22": 0.07}, "ions_parts_pm_per_V": {"r33": 0.2, "r13": -0.25, "r51": -0.22, "r22": -0.04}, "refractive_indices_for_light_polarised": {"across c": 2.466, "along c": 2.487}}, "ground_state": {"method": "r²SCAN", "program": "dft", "energy_above_hull_meV_per_atom": 12, "magnetic_order": "none"}, "notes_on_the_results": {"notes": ["The electrons' response keeps r²SCAN's own gap, which is about 1.9 eV on its k-mesh, though a mesh can miss the band edges. The cell is clamped, as above its acoustic resonances, so the part that a piezoelectric strain adds is left out.", "The product n³r is largest for about the same light and field as r.", "The ratio of n³r to the clamped permittivity along the field is largest for about the same light and field as r."]}, "run_times": {"this_property": ["r²SCAN DFPT Raman tensors and χ⁽²⁾ with their ground state (20 atoms, 36 k-points, 288-point k-mesh for the density and further k-points of its own for the field's response): 20 min on 16 vCPUs (Intel Xeon).", "r²SCAN DFPT Γ-point phonons, permittivity and Born charges with their ground state (20 atoms, 49 k-points, 162-point k-mesh for the density and further k-points of its own for the field's response): 5.0 min on 16 vCPUs (Intel Xeon).", "Together these used 6.7 vCPU-hours."]}}